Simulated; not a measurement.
{"formula": "Sr3AsP2", "space_group": "P-62m", "property": "Bader charges", "method": {"name": "r²SCAN+rVV10, with Bader's analysis of the density", "program": "our DFT code", "known_error": "In our tests on over 100 crystals, our DFT code's and VASP's mean charges of an element differed by 0.01 e in the median, and by about 0.3 e at most, in perchlorates, where our DFT code's match a calculation with all the electrons."}, "notes": ["A Bader charge is not an oxidation state: in a salt it's usually smaller, and in an alloy it also counts how the atoms share the space.", "Our own script averages the atoms' charges, and gives any maximum of the density on a bond between two like atoms of a non-metal or metalloid to those atoms."], "caution": "The crystal's structure or ground state is in some doubt; see the notes after the results.", "values": {"mean_charges_e": {"Sr": 1.41, "As": -1.39, "P": -1.42}, "mean_basin_volumes_Å3": {"Sr": 20.7, "As": 38.8, "P": 36.5}}, "structure": {"cell": {"a": 8.134, "c": 6.074}, "sites": [["Sr", "3f", 0.3138, 0, 0], ["Sr", "3g", 0.6378, 0, 0.5], ["As", "2e", 0, 0, 0.2967], ["P", "4h", "1/3", "2/3", 0.1918]], "relaxed_in": "r²SCAN+rVV10", "starting_structure": "a calculated one from the Open Quantum Materials Database"}, "ground_state": {"method": "r²SCAN+rVV10", "program": "our DFT code", "energy_above_hull_meV_per_atom": 10, "magnetic_order": "none"}, "notes_on_the_results": {"notes": ["The remaining notes are on the crystal's structure and ground state.", "At its size, the gap in r²SCAN+rVV10 is typically 20 to 40% too narrow, by our tests, and can be under half the real one."]}, "run_times": {"this_property": ["Our DFT code, r²SCAN+rVV10 single point with Bader charges (12 atoms, 150 k-points): 36 s on 4 vCPUs (AMD EPYC)."]}}